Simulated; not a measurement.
{"material": "amorphous SiO₂/largely crystalline HfO₂ with an oxide layer of 50% Ga and 50% V", "family": "dipole layers between amorphous silica and largely crystalline hafnia", "design": {"dopant": "V", "codopant": "Ga", "share": 50}, "added_cations_1e14_per_cm2": {"Ga": 3.63, "V": 3.63}, "method": "Learned potentials made this structure. NEP89 quenched the two films, and PET-MAD relaxed them, and then, with every mass set to 25 u, melted the middle of the stack at 5000 K, held it at 3200 K for 4.5 ps, cooled it to 1400 K in 9 ps and then to 100 K, and relaxed it. r²SCAN at 500 eV (PAW, Γ point, dipole correction) then relaxed it for up to 12 steps, towards 0.12 eV/Å. Atoms tagged 0 stayed where the potentials put them, and those tagged 2 moved as one body. The undoped stacks' and crystalline oxides' values were calculated beforehand in the DFT code, with the same PAW files. A threshold shift is the vacuum step of a blank, which is the same stack with a layer of HfO₂, less this stack's.", "check_against_measurements": "This method missed its check: for six elements, differences between mean shifts were 0.32 V off, where 0.25 was allowed and predicting no change gives 0.44. That supports a large change's direction, and not its size. The other quantities are unchecked. No measured shift was compared for Ga. No measured shift was compared for V.", "limits": "There is no silicon channel, gate metal or fixed charge, and the layer was put at the interface by hand. The potentials have no explicit long-range electrostatics. PET-MAD's energies favour large dipoles more than r²SCAN's do, so it probably exaggerates differences between layers. The slab's free faces can set its gap. The melt's height is fixed by an assumed volume for each oxide, which the added thickness mostly repeats.", "note": "This is one small glass. Its step scatters from glass to glass by 0.6 to 1.2 V, depending on the layer, so only the mean of many is a prediction. A state's shares are as the DFT code divides it among the atoms, and another division would give other shares.", "zero_of_the_shifts": "The blank only adds HfO₂ to HfO₂, which should shift nothing, yet its vacuum step lies 0.26 ± 0.05 V from that of the stack with no layer, for an unknown cause. So the zero of these shifts is unsure by about that much, and those from the blank were mostly more negative than the measured ones. This layer's mean shift is negative from the blank and positive from the stack with no layer, so the calculation doesn't show which way it moves a threshold.", "threshold_shift_of_all_cells_V": {"mean": -0.063, "standard_error": 0.073, "cells": 124, "mean_from_the_stack_with_no_layer": 0.216}, "r2SCAN": {"vacuum_step_hafnia_less_silica_eV": -1.72, "slab_gap_eV": 2.124, "highest_filled_state_shares": {"O": 0.95, "Si": 0.0, "Hf": 0.04, "Ga": 0.0, "V": 0.0}, "lowest_empty_state_shares": {"O": 0.26, "Si": 0.0, "Hf": 0.02, "Ga": 0.0, "V": 0.72}, "threshold_shift_V": 0.227, "largest_force_left_eV_per_angstrom": 0.091, "dopants": {"Ga": {"effective_coordination_number": 3.87, "oxygen_bond_angstrom": 1.831, "share_of_its_oxygens_on_Si": 0.31, "share_of_its_oxygens_on_Hf": 0.62}, "V": {"effective_coordination_number": 4.02, "oxygen_bond_angstrom": 1.735, "share_of_its_oxygens_on_Si": 0.06, "share_of_its_oxygens_on_Hf": 0.81}}, "Si_O_Si_bridges": 45, "oxygens_on_one_Si": 6, "O_O_bonds": 0}, "HSE06_on_that_structure": {"vacuum_step_hafnia_less_silica_eV": -1.834, "slab_gap_eV": 3.311}, "structure_from_the_learned_potentials": {"cell_angstrom": [10.5, 10.5, 29.0], "elements": "O Si Si O O Si Si O O Si O O Si O O O O O Si O O O O O O O O O Si O O Si O O O Si Si O O O Si O O O Si O O Si O O Si Si Si O Si O O O O Si O O Si Si Si O Si Si O O O O Hf Hf O Hf Hf O O O Hf Hf O O O O O O O O O O Hf O O O Hf Hf Hf O O O O O O Hf O Hf O O O O O O O O O Hf Hf Hf O O O Hf O O O Hf O O Hf Hf Hf O O Hf O O Hf O O Hf O Hf O O O Ga O V O Ga O O V O V Ga O O O O O O V O O Ga", "tags": "100010111110100100110000101010101110111100001000010111000110101000100110121112112212122212122221121221112221121211222221211111121211212222111122111111111111111111111111", "positions_angstrom": [[10.171, 0.156, 9.703], [2.773, 7.508, 5.936], [5.548, 6.995, 6.741], [3.584, 1.217, 7.682], [2.704, 0.95, 10.063], [3.217, 6.475, 8.447], [10.39, 5.171, 10.472], [2.828, 2.592, 12.014], [4.842, 10.143, 9.538], [6.288, 9.946, 10.268], [7.912, 2.236, 9.558], [2.497, 7.604, 7.536], [2.468, 1.072, 11.656], [8.548, 8.969, 5.779], [0.393, 4.509, 6.515], [9.601, 9.288, 11.845], [6.854, 7.806, 7.253], [10.115, 5.268, 8.878], [4.07, 1.018, 9.196], [6.396, 8.442, 10.783], [9.142, 8.653, 8.349], [6.147, 5.694, 5.979], [2.276, 0.732, 5.549], [8.913, 0.657, 7.316], [1.101, 4.089, 10.668], [10.33, 0.14, 5.171], [0.962, 0.651, 12.01], [8.212, 4.478, 7.222], [10.068, 0.238, 11.318], [4.796, 1.503, 5.399], [8.933, 4.925, 11.147], [2.027, 4.667, 6.469], [2.905, 6.8, 10.0], [9.042, 1.396, 11.762], [5.071, 2.219, 9.66], [0.05, 9.358, 8.769], [5.205, 3.822, 9.419], [4.849, 8.625, 13.236], [6.556, 0.632, 11.391], [2.332, 8.242, 12.126], [6.69, 4.342, 6.68], [7.545, 0.778, 5.055], [4.416, 7.71, 5.784], [2.776, 3.269, 6.059], [7.614, 1.858, 11.179], [5.593, 3.934, 7.822], [2.401, 5.958, 5.501], [9.656, 5.201, 7.331], [9.346, 6.672, 6.72], [7.166, 3.196, 11.969], [8.824, 0.057, 5.784], [2.626, 4.04, 11.29], [1.696, 7.546, 10.797], [1.057, 8.562, 9.734], [1.202, 10.078, 5.876], [2.55, 5.073, 7.957], [4.798, 6.534, 8.101], [0.478, 6.535, 11.149], [3.797, 4.294, 10.144], [6.364, 1.635, 5.812], [6.405, 4.687, 10.074], [6.475, 1.238, 7.394], [7.326, 4.73, 11.416], [3.366, 1.736, 6.166], [7.773, 1.135, 8.378], [0.888, 9.844, 7.467], [3.277, 9.106, 13.13], [8.456, 7.984, 7.044], [6.737, 3.186, 5.567], [2.743, 5.013, 12.555], [7.423, 10.267, 9.185], [1.851, 8.677, 5.283], [4.844, 8.777, 19.638], [4.602, 2.111, 23.519], [9.826, 2.267, 16.186], [7.969, 3.579, 19.815], [0.966, 8.823, 19.54], [2.85, 0.962, 23.943], [4.805, 10.23, 18.238], [6.966, 1.954, 19.222], [2.848, 10.028, 22.416], [6.354, 10.026, 22.414], [4.526, 3.768, 15.164], [4.601, 3.364, 21.937], [9.913, 7.218, 14.23], [6.353, 8.654, 23.884], [9.852, 8.653, 23.895], [8.112, 8.616, 21.932], [8.085, 5.31, 18.57], [2.849, 6.215, 23.944], [5.292, 8.279, 16.122], [4.601, 0.639, 22.128], [9.849, 4.773, 22.42], [8.101, 5.891, 22.124], [6.352, 0.962, 23.942], [2.882, 9.759, 20.074], [9.839, 7.532, 16.17], [4.601, 7.361, 23.516], [2.944, 4.833, 14.531], [1.093, 8.615, 21.932], [8.104, 3.366, 21.935], [1.117, 4.509, 18.49], [5.855, 5.456, 16.886], [6.446, 9.905, 20.313], [1.1, 0.642, 22.127], [2.848, 4.774, 22.422], [4.6, 5.888, 22.129], [3.065, 0.854, 18.455], [6.19, 4.341, 20.338], [6.353, 3.403, 23.89], [2.948, 4.687, 20.379], [8.103, 0.642, 22.124], [1.632, 9.945, 17.792], [9.952, 9.93, 20.262], [1.1, 3.364, 21.94], [2.847, 8.654, 23.884], [6.351, 6.213, 23.943], [8.103, 2.109, 23.518], [6.351, 4.775, 22.419], [2.83, 5.69, 18.611], [4.602, 8.614, 21.932], [3.672, 7.536, 18.389], [1.35, 6.853, 19.561], [6.248, 0.886, 17.176], [3.005, 2.124, 19.959], [9.558, 2.098, 19.704], [6.596, 2.936, 16.744], [8.103, 7.361, 23.515], [2.748, 9.203, 14.701], [9.847, 3.401, 23.894], [8.188, 0.336, 19.63], [0.906, 3.03, 19.808], [1.098, 7.362, 23.516], [3.593, 6.648, 14.404], [9.848, 6.21, 23.944], [9.851, 10.023, 22.418], [9.851, 0.958, 23.945], [1.099, 5.89, 22.128], [3.497, 7.539, 16.116], [1.738, 0.954, 15.601], [10.238, 9.68, 15.59], [10.147, 5.94, 18.717], [2.851, 3.404, 23.895], [1.1, 2.108, 23.522], [6.243, 0.33, 15.342], [7.842, 7.349, 16.657], [1.435, 3.723, 15.317], [4.435, 3.506, 20.086], [1.437, 7.963, 16.332], [5.093, 3.649, 16.767], [1.401, 2.058, 17.992], [9.081, 8.337, 13.201], [3.406, 0.106, 12.544], [9.857, 4.561, 20.302], [0.901, 2.393, 16.259], [7.32, 8.423, 13.63], [1.334, 9.742, 15.944], [6.193, 7.598, 12.336], [7.846, 10.374, 17.812], [2.943, 5.618, 16.598], [4.338, 1.976, 17.24], [10.167, 5.751, 16.787], [6.749, 5.884, 12.381], [9.992, 7.962, 18.335], [6.927, 6.441, 17.741], [6.233, 7.391, 18.982], [4.316, 4.187, 18.356], [6.032, 9.163, 14.751]]}, "structure_after_r2SCAN": {"cell_angstrom": [10.5, 10.5, 29.0], "elements": "O Si Si O O Si Si O O Si O O Si O O O O O Si O O O O O O O O O Si O O Si O O O Si Si O O O Si O O O Si O O Si O O Si Si Si O Si O O O O Si O O Si Si Si O Si Si O O O O Hf Hf O Hf Hf O O O Hf Hf O O O O O O O O O O Hf O O O Hf Hf Hf O O O O O O Hf O Hf O O O O O O O O O Hf Hf Hf O O O Hf O O O Hf O O Hf Hf Hf O O Hf O O Hf O O Hf O Hf O O O Ga O V O Ga O O V O V Ga O O O O O O V O O Ga", "tags": "100010111110100100110000101010101110111100001000010111000110101000100110121112112212122212122221121221112221121211222221211111121211212222111122111111111111111111111111", "positions_angstrom": [[10.205, 0.147, 9.72], [2.773, 7.508, 5.936], [5.548, 6.995, 6.741], [3.584, 1.217, 7.682], [2.745, 0.948, 10.074], [3.217, 6.475, 8.447], [10.427, 5.113, 10.458], [2.931, 2.604, 12.03], [4.836, 10.082, 9.491], [6.291, 9.851, 10.194], [7.946, 2.17, 9.604], [2.497, 7.604, 7.536], [2.526, 1.089, 11.663], [8.548, 8.969, 5.779], [0.393, 4.509, 6.515], [9.862, 9.211, 11.861], [6.854, 7.806, 7.253], [10.115, 5.268, 8.878], [4.093, 0.982, 9.179], [6.432, 8.32, 10.624], [9.142, 8.653, 8.349], [6.147, 5.694, 5.979], [2.276, 0.732, 5.549], [8.913, 0.657, 7.316], [1.166, 4.06, 10.636], [10.33, 0.14, 5.171], [1.001, 0.752, 12.01], [8.212, 4.478, 7.222], [10.142, 0.205, 11.339], [4.796, 1.503, 5.399], [9.005, 4.768, 11.162], [2.027, 4.667, 6.469], [2.903, 6.76, 10.002], [9.016, 1.24, 11.822], [5.113, 2.165, 9.651], [0.05, 9.358, 8.769], [5.247, 3.768, 9.409], [4.978, 8.577, 13.019], [6.545, 0.499, 11.366], [2.373, 8.223, 12.076], [6.69, 4.342, 6.68], [7.545, 0.778, 5.055], [4.416, 7.71, 5.784], [2.776, 3.269, 6.059], [7.615, 1.723, 11.2], [5.593, 3.934, 7.822], [2.401, 5.958, 5.501], [9.656, 5.201, 7.331], [9.346, 6.672, 6.72], [7.174, 3.066, 11.988], [8.824, 0.057, 5.784], [2.687, 4.038, 11.262], [1.692, 7.519, 10.774], [1.058, 8.52, 9.7], [1.202, 10.078, 5.876], [2.55, 5.073, 7.957], [4.798, 6.534, 8.101], [0.476, 6.497, 11.142], [3.855, 4.269, 10.122], [6.364, 1.635, 5.812], [6.492, 4.57, 10.052], [6.475, 1.238, 7.394], [7.394, 4.578, 11.402], [3.366, 1.736, 6.166], [7.773, 1.135, 8.378], [0.888, 9.844, 7.467], [3.407, 9.054, 13.011], [8.456, 7.984, 7.044], [6.737, 3.186, 5.567], [2.808, 5.026, 12.512], [7.42, 10.24, 9.135], [1.851, 8.677, 5.283], [5.303, 8.411, 19.454], [5.079, 1.705, 23.317], [10.23, 2.072, 16.16], [8.458, 3.17, 19.617], [1.446, 8.429, 19.39], [3.328, 0.556, 23.741], [5.292, 9.916, 18.114], [7.466, 1.545, 19.011], [3.325, 9.622, 22.213], [6.831, 9.621, 22.212], [4.927, 3.441, 14.97], [5.078, 2.958, 21.735], [10.052, 7.044, 14.118], [6.83, 8.248, 23.682], [10.328, 8.247, 23.693], [8.589, 8.21, 21.73], [8.536, 4.89, 18.368], [3.326, 5.809, 23.742], [5.569, 8.219, 15.929], [5.078, 0.233, 21.926], [10.326, 4.367, 22.218], [8.578, 5.486, 21.922], [6.829, 0.556, 23.74], [3.356, 9.383, 19.913], [10.138, 7.271, 16.055], [5.078, 6.955, 23.314], [3.361, 4.584, 14.389], [1.57, 8.209, 21.73], [8.58, 2.96, 21.733], [1.568, 4.149, 18.235], [6.256, 5.112, 16.68], [6.936, 9.49, 20.114], [1.577, 0.237, 21.924], [3.325, 4.369, 22.22], [5.077, 5.483, 21.927], [3.548, 0.493, 18.293], [6.659, 3.924, 20.121], [6.83, 2.997, 23.688], [3.376, 4.306, 20.161], [8.58, 0.236, 21.921], [2.058, 9.604, 17.675], [10.436, 9.554, 20.078], [1.577, 2.958, 21.738], [3.324, 8.249, 23.681], [6.828, 5.808, 23.74], [8.58, 1.703, 23.315], [6.828, 4.37, 22.217], [3.282, 5.35, 18.372], [5.079, 8.208, 21.73], [4.072, 7.232, 18.159], [1.807, 6.466, 19.356], [6.718, 0.552, 17.006], [3.525, 1.753, 19.782], [10.054, 1.722, 19.517], [7.046, 2.602, 16.557], [8.58, 6.955, 23.313], [3.016, 8.971, 14.604], [10.324, 2.995, 23.691], [8.673, -0.077, 19.42], [1.391, 2.698, 19.608], [1.575, 6.956, 23.314], [4.194, 6.347, 14.279], [10.325, 5.804, 23.742], [10.328, 9.617, 22.215], [10.328, 0.552, 23.742], [1.576, 5.484, 21.926], [3.854, 7.317, 15.906], [2.034, 0.65, 15.459], [10.494, 9.437, 15.657], [10.595, 5.576, 18.508], [3.328, 2.998, 23.693], [1.577, 1.702, 23.32], [6.685, 0.163, 15.13], [8.149, 7.036, 16.59], [1.874, 3.403, 15.152], [4.896, 3.152, 19.875], [1.743, 7.666, 16.12], [5.529, 3.281, 16.555], [1.884, 1.698, 17.847], [9.229, 8.146, 13.073], [3.448, 0.09, 12.533], [10.335, 4.185, 20.098], [1.311, 2.142, 16.154], [7.461, 8.25, 13.385], [1.613, 9.473, 15.886], [6.258, 7.438, 12.162], [8.292, 9.969, 17.609], [3.255, 5.362, 16.373], [4.78, 1.627, 17.046], [10.548, 5.476, 16.581], [6.802, 5.742, 12.337], [10.4, 7.597, 18.224], [7.328, 6.008, 17.62], [6.578, 6.905, 18.872], [4.746, 3.848, 18.137], [6.233, 9.064, 14.497]]}, "run_times": ["melt and quench of 2 cells with the learned potential PET-MAD, 64 runs (168 atoms): 2,579 to 6,578 s each on 4 vCPUs (AMD EPYC, Intel Xeon).", "r²SCAN relaxation, 128 runs (168 atoms): 126 to 1,663 s each on 16 vCPUs (AMD EPYC, Intel Xeon).", "HSE06 single point, 4 runs (168 atoms): 616 to 1,709 s each on 16 vCPUs (AMD EPYC, Intel Xeon)."]}